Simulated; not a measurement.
{"formula": "Ca2LaRhPt2Pb3", "space_group": "Amm2", "property": "orbital make-up of the electronic states", "method": {"name": "r²SCAN, with Löwdin's projections of the states", "program": "our DFT code", "known_error": "In our tests on 61 crystals, our DFT code and VASP agreed within 0.05 eV on a centre and 1 point on a share nine times in ten, but another choice of orbitals often changes a share by 10 to 60% of itself, and typically moves a centre by 0.1 eV, or by 0.3 for an early metal's d and 0.7 for a metal's p."}, "notes": ["Our DFT code projects the states on free atoms' orbitals, made orthogonal by Löwdin's method, and our own script averages over energy, so counts and shares are approximate.", "A shell's centre is the mean energy of the middle 80% of its filled states, over all its element's atoms, and its marks are the means around their 10% and 90% points. Its count includes its share of the bonds, so a formally empty shell has one too.", "Energies are from the Fermi level, and states are counted down to −12 eV, or −17 for La 5d, Pb 6s and Pb 6p. A shell may have gaps between its marks, so its centre is a mean and needn't be a level. Weight in a distant band can pull a mark far out, and the centre too.", "Densities of states are of both spins, and are converged to about 5%, except beside narrow peaks and in dips. Those at the Fermi level are averaged over about 0.1 eV, so beside a steep edge they take in its tail.", "The rest of the states lies in shells that aren't named, such as most elements' outer s, or in no orbital, as between the atoms. Most metals' empty p shells aren't projected on, so their neighbours' counts and shares take in part of that weight.", "The empty d shell of Ca is projected on for the shares, and not for the counts.", "The d shells of Ca and La are wide enough to take in part of the neighbours' states, so their weight in the filled states and at the Fermi level can be too high.", "The f shell of La is empty in the free atom, so its count is mixed in from other states, and its weight in the filled states and at the Fermi level depends much on the projection.", "These states are calculated without spin–orbit coupling, which would split Pb 6p and Pt 5d."], "values": {"filled_shells": {"La 5d": {"electrons_per_atom": 2.1, "centre_eV": -2.76, "lower_mark_eV": -6.6, "upper_mark_eV": -0.4}, "La 4f": {"electrons_per_atom": 0.2, "centre_eV": -2.01, "lower_mark_eV": -3.7, "upper_mark_eV": -0.2}, "Rh 4d": {"electrons_per_atom": 8.5, "centre_eV": -2.14, "lower_mark_eV": -3.5, "upper_mark_eV": -1.0}, "Pt 5d": {"electrons_per_atom": 9.2, "centre_eV": -3.03, "lower_mark_eV": -3.8, "upper_mark_eV": -2.1}, "Pb 6s": {"electrons_per_atom": 1.6, "centre_eV": -8.88, "lower_mark_eV": -10.1, "upper_mark_eV": -4.5}, "Pb 6p": {"electrons_per_atom": 2.9, "centre_eV": -2.59, "lower_mark_eV": -5.0, "upper_mark_eV": -0.4}}, "states_at_the_fermi_level_per_eV_per_atom": 0.63, "mean_states_per_eV_per_atom_in_ranges_from_the_fermi_level": {"−1.5 to 0 eV": 0.54, "−0.3 to 0 eV": 0.51, "0 to 0.3 eV": 0.48, "0 to 1.5 eV": 0.41}, "shares_at_the_fermi_level_percent": {"Pb 6p": 41, "Ca 3d": 16, "La 5d": 13, "Rh 4d": 10, "Pt 5d": 7, "La 4f": 2, "Pb 6s": 1, "the rest": 9}, "states_at_the_fermi_level_per_eV_per_atom_of_its_element": {"Ca 3d": 0.45, "La 5d": 0.74, "La 4f": 0.11, "Rh 4d": 0.59, "Pt 5d": 0.2, "Pb 6s": 0.024, "Pb 6p": 0.77}}, "structure": {"cell": {"a": 3.944, "b": 13.571, "c": 7.912}, "sites": [["Ca", "4d", 0, 0.2023, 0], ["La", "2a", 0, 0, 0.3856], ["Rh", "2a", 0, 0, 0.7885], ["Pt", "4e", 0.5, 0.1624, 0.3012], ["Pb", "2b", 0.5, 0, 0.0432], ["Pb", "4e", 0.5, 0.1347, 0.672]], "relaxed_in": "r²SCAN", "starting_structure": "a calculated one from the Open Quantum Materials Database"}, "ground_state": {"method": "r²SCAN", "program": "our DFT code", "energy_above_hull_meV_per_atom": 0, "magnetic_order": "none"}, "notes_on_the_results": {"notes": ["Within 1.5 eV of the Fermi level the density of states, per eV and atom and averaged over about 0.1 eV, is highest (0.72) at the lower end of that range. Within 1.5 eV of the Fermi level it is lowest (0.34) at +1.15 eV."]}, "run_times": {"this_property": ["Our DFT code, r²SCAN single point with density of states, 2 runs (9 atoms, 225 k-points, 1,700-point k-mesh for the density of states): 69 to 73 s each on 16 vCPUs (Intel Xeon).", "Of these, the runs added for the analysis of the shells (methods run: r²SCAN) used 18 vCPU-minutes.", "Of these, the runs added for the analysis of the Fermi level (methods run: r²SCAN) used 19 vCPU-minutes.", "A calculation may also rest on runs that weren't added for it."]}}